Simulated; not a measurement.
{"formula": "BaSrZn2O2Se2", "space_group": "P3m1", "property": "point defect", "of": {"defect": "Li on Zn's site", "site": ["Zn", "1c", "2/3", "1/3", 0.7716]}, "method": {"name": "HSE06 supercell at one k-point, with the atoms held where r²SCAN left them after a search in PBEsol, and corrected for its size", "program": "VASP 6.6.1, with our DFT code for the band gap and the permittivities, and pydefect 0.10.1 for the correction", "known_error": "Only two deep acceptors' levels were checked, which were 0.06 and 0.13 eV deeper than measured; it binds localised holes less deeply than our study in r²SCAN, by up to 2 eV in the widest gaps."}, "notes": ["Charges from +1 to −1 were calculated, in a supercell of 56 atoms whose images lie 10.8 Å apart. There, at one mean-value k-point, away from Γ, VASP relaxed nine defect structures with PBEsol, and then, with r²SCAN, the best at each charge that the defect held. A relaxation stops, often at its first step in the second functional, once it is predicted to gain under 4 meV more in the first or 8 meV in the second, and that gain is counted. One that runs out of steps may have up to 50 meV left. The size correction (after Kumagai and Oba) uses a static permittivity of 9.0 to 11.9 by axis. Of two sites it is on the one that is lowest at a charge of −1, by 0.04 eV in PBEsol. Its other charges were started only there, and on another site its levels may differ.", "Only the nearest neighbours are listed, so longer bonds may be left out.", "The remaining notes are on the crystal's structure and ground state.", "The gap in r²SCAN is typically 20 to 30% too narrow, by our tests."], "caution": "Some of these results are doubtful; see the notes after them.", "structure": {"cell": {"a": 4.091, "c": 12.048}, "sites": [["Ba", "1a", 0, 0, 0], ["Sr", "1b", "1/3", "2/3", 0.4996], ["Zn", "1c", "2/3", "1/3", 0.2891], ["Zn", "1c", "2/3", "1/3", 0.7716], ["O", "1c", "2/3", "1/3", 0.4456], ["O", "1c", "2/3", "1/3", 0.9285], ["Se", "1a", 0, 0, 0.6974], ["Se", "1b", "1/3", "2/3", 0.2145]], "relaxed_in": "r²SCAN", "starting_structure": "a calculated one from the Open Quantum Materials Database"}, "values": {"host_band_gap_eV": 3.14, "stable_charges": [0, -1], "further_charges_may_be_stable": true, "transition_levels": [{"charges": "0/-1", "above_valence_band_eV": null, "below_conduction_band_eV": null}]}, "ground_state": {"method": "r²SCAN", "program": "our DFT code", "energy_above_hull_meV_per_atom": 24, "magnetic_order": "none"}, "notes_on_the_results": {"notes": ["VASP then ran HSE06 on two of the defect's structures and on the perfect cell, with the atoms held. Those are the states that were stable in r²SCAN or might become so, and the hybrid hasn't tested any other charge. The valence-band top is the perfect cell's highest level, moved by r²SCAN's step from its k-point to the true top, and the gap of 3.1 eV is HSE06's by our DFT code.", "As the Fermi level rises through the gap, the defect's charge goes from 0 to −1. (0/−1) isn't settled: at a charge of 0, the study in r²SCAN, with self-interaction taken out, traps its hole, and the hybrid binds it less than that study does, and by under 0.6 eV if at all, on a structure from that study. It isn't known whether the defect can turn positive.", "Counting from the valence-band top, the study from r²SCAN's energies, in the same gap, has (0/−1) at 0.67 eV. That study's energy at a charge of 0 isn't plain r²SCAN's, whose self-interaction tends to spread a carrier. The trapped hole's energy is taken from its orbital, as calculated in the same structure without that carrier.", "At a charge of −1, it has 1 O at 1.84 Å and 3 Se at 2.65 Å, where Zn had 1 O at 1.89 Å and 3 Se at 2.53 Å.", "With self-interaction taken out, the study in r²SCAN traps a hole 0.67 eV from the valence-band top, at a charge of 0. Methods can differ by half an eV or more on such a carrier, even on one structure.", "These further numbers aren't settled. A state at a charge of 0 isn't counted, since a carrier is bound less than in r²SCAN with its self-interaction taken out. If it is counted, then by HSE06's own states, at 0 and −1, (0/−1) lies 0.32 eV above the valence-band top.", "No starting structure put a second hole into the first one's distortion, so a state with two may lie lower than any here, which would deepen its level or add one.", "HSE06 often makes so wide a gap too narrow, by a few tenths of an eV or, in the widest, by over 2 eV, so levels may lie further from one edge or both than is given, and one just inside the true gap may be missed."]}, "run_times": {"this_property": ["Our DFT code, r²SCAN single point (8 atoms, 72 k-points): 9 s on 4 vCPUs (AMD EPYC).", "Our DFT code, HSE06 single point (8 atoms, 72 k-points): 26 s on 16 vCPUs (AMD EPYC).", "Our DFT code, r²SCAN single point with band energies (8 atoms, 144 k-points, bands at 4 k-points): 9 s on 4 vCPUs (AMD EPYC).", "Our DFT code, r²SCAN DFPT Γ-point phonons, permittivity and Born charges with their ground state (8 atoms, 144 k-points, further k-points of its own for the field's response): 45 s on 16 vCPUs (AMD EPYC).", "pydefect, finite-size charge corrections, 14 runs: 2 to 4 s each on 4 vCPUs, summing to 42 s.", "Its runs, timed or not, include those on the perfect crystal, and the semilocal search for the defect's structures."]}}